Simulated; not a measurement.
{"material": "amorphous Al₀.₈Ca₀.₂O₁.₄ on monolayer WSe₂", "family": "amorphous insulators on monolayer channels", "design": {"channel": "WSe2", "host": "Al", "guest": "Ca", "share": 0.2, "nitrogen": 0}, "what": "one periodic stack of amorphous Al₀.₈Ca₀.₂O₁.₄ and monolayer WSe₂, with two interfaces", "formula": "Al48Ca12W12H8O88Se24", "method": "A stack is periodic, with one perfect trigonal prismatic sheet of 12 formula units between the two faces of a film of the insulator. The film was melted and quenched alone by the learned potential PET-MAD, with every mass set to 25 u, and four hydrogens on each face, which extra anions balance (two H₂O in an oxide). Restraints kept it within 21 Å, the anions apart, and each hydrogen on an anion near its face. That potential, with D3's dispersion, laid the sheet on the film and set the stack's height. Then r²SCAN+rVV10 relaxed its atoms for up to about eight steps at Γ, and r²SCAN at one other k-point lined up the sheet and the film's middle by the potentials at their atoms. The insulator's edges are medians over 6 cells of the glass alone, which PET-MAD quenched and r²SCAN relaxed. They are from PBE0 with 1/ε∞ of exact exchange, in one snapshot of PET-MAD's zero-point and 300 K vibrations. The sheet is cut from the 2H crystal, as r²SCAN+rVV10 relaxes that. Its edges are the free sheet's in HSE06, each moved as spin–orbit coupling moves r²SCAN's. The code is our DFT code, but for the crystal, the spin–orbit shifts and the glass's ε∞, which are VASP's.", "check_against_measurements": {"summary": "This method failed its check, against 20 barriers for holes by photoemission on MoS₂ and WS₂ of one or more layers. A change of insulator was 1.31 eV off (root mean square), where 0.5 was allowed and predicting no change gives 1.28. The values were 1.0 eV off, and the worst, one each of TiO₂ and ZnO, 2.5 eV. Three changes of channel on silica were 0.95 eV off, against 0.57. Six conduction edges by internal photoemission were from 0.4 eV too low to 1.4 eV too high. These figures are from before hydrogen was tethered to the anions in the melt. The channel's gap, which the barrier for electrons subtracts, is unchecked, as are the density, the permittivity and the bonds.", "properties": {}}, "caveats": ["The barriers rest on the dipoles of the film's faces, which the potential and the assumed amount of hydrogen set, and the standard errors leave that out. The potential feels no long-range field, and nothing keeps a film unpolarised. So a stack's barriers are for the film's middle, between faces whose own can differ by 2 eV. An insulator that is grown on a sheet may meet it quite differently, and its screening of the sheet's gap isn't included.", "A stack has a gap if r²SCAN gives it over 0.3 eV at its one k-point. The others are averaged in, and the mean is unsound if they are the majority.", "By our own rule, a cell is partly crystallised if its cations' strongest Bragg peak is over half a perfect crystal's. Glassy ones have 0.15 to 0.4 of it, and some lie between.", "The hybrid's gaps of these glasses can miss those of real films by about 2 eV either way. Silica's is 9.9 eV against a measured 8.9 (Afanas'ev and Stesmans, 2000).", "The quick quench leaves defects in some films, such as molecules of water, or silicon with under four anions."], "this_stack": {"electron_barrier_ev": 2.618, "hole_barrier_ev": 2.613, "r2scan_gap_at_one_k_point_ev": 1.885}, "mean_of_all_stacks": {"electron_barrier_ev": 1.99, "hole_barrier_ev": 3.234, "percent_with_a_gap": 100.0}, "partly_crystallised": false, "strongest_bragg_peak_of_the_cations": 0.175, "closest_pair_across_without_hydrogen": {"atoms": "Se–O", "angstrom": 2.98}, "hydrogens_on_no_anion": 0, "oxygens_with_two_or_more_hydrogens": 0, "quench_ps": 14.4, "structure_from_learned_potential": {"lattice_angstrom": [[11.424, 0.0, 0.0], [-5.712, 9.894, 0.0], [0.0, 0.0, 26.925]], "sites_fractional": [["W", 0.154, 0.6553, 0.0702], ["Se", 0.8194, 0.3205, 0.0084], ["Se", 0.8202, 0.3207, 0.1315], ["W", 0.3198, 0.9875, 0.0701], ["Se", 0.9861, 0.6549, 0.0096], ["Se", 0.9854, 0.6531, 0.1314], ["W", 0.1525, 0.1546, 0.0701], ["Se", 0.8199, 0.8209, 0.0088], ["Se", 0.8197, 0.8208, 0.1325], ["W", 0.32, 0.4878, 0.07], ["Se", 0.9859, 0.1529, 0.0081], ["Se", 0.9864, 0.1548, 0.1323], ["W", 0.4869, 0.8211, 0.0705], ["Se", 0.1527, 0.4877, 0.0088], ["Se", 0.1519, 0.4874, 0.1311], ["W", 0.4858, 0.3208, 0.0703], ["Se", 0.153, 0.9877, 0.0085], ["Se", 0.1543, 0.9889, 0.1319], ["W", 0.6533, 0.654, 0.0707], ["Se", 0.3196, 0.3209, 0.0083], ["Se", 0.319, 0.3214, 0.1316], ["W", 0.8198, 0.9875, 0.0706], ["Se", 0.4872, 0.6546, 0.0087], ["Se", 0.4861, 0.6539, 0.1321], ["W", 0.6531, 0.1536, 0.0702], ["Se", 0.3204, 0.8209, 0.0085], ["Se", 0.32, 0.8213, 0.132], ["W", 0.8182, 0.4866, 0.0703], ["Se", 0.4863, 0.1543, 0.0084], ["Se", 0.4867, 0.154, 0.1317], ["W", 0.9864, 0.8222, 0.0706], ["Se", 0.6524, 0.4875, 0.0087], ["Se", 0.6521, 0.486, 0.1324], ["W", 0.9859, 0.3196, 0.0699], ["Se", 0.6534, 0.9871, 0.0087], ["Se", 0.6531, 0.9884, 0.1324], ["O", 0.1121, 0.1077, 0.4841], ["O", 0.7109, 0.3216, 0.498], ["O", 0.0141, 0.5648, 0.6342], ["O", 0.3329, 0.9457, 0.6839], ["O", 0.378, 0.3814, 0.3707], ["Al", 0.6926, 0.0491, 0.3371], ["O", 0.0981, 0.2436, 0.7471], ["Al", 0.9855, 0.6688, 0.8456], ["O", 0.474, 0.3871, 0.4851], ["O", 0.6193, 0.498, 0.7444], ["Ca", 0.3044, 0.8568, 0.3105], ["Al", 0.0801, 0.9699, 0.5217], ["Al", 0.0192, 0.836, 0.7148], ["O", 0.9823, 0.5564, 0.896], ["O", 0.9977, 0.3314, 0.2425], ["O", 0.085, 0.9115, 0.6565], ["Al", 0.3143, 0.6242, 0.4845], ["O", 0.6159, 0.5625, 0.4265], ["Al", 0.7092, 0.415, 0.3188], ["O", 0.4176, 0.1343, 0.5142], ["O", 0.6044, 0.1957, 0.696], ["O", 0.2222, 0.2473, 0.2922], ["Ca", 0.13, 0.7913, 0.4282], ["O", 0.3103, 0.3071, 0.5691], ["O", 0.1079, 0.9863, 0.7546], ["O", 0.5695, 0.3141, 0.8176], ["O", 0.8545, 0.9524, 0.4424], ["O", 0.4078, 0.5337, 0.6202], ["Ca", 0.1182, 0.6739, 0.5584], ["Al", 0.9819, 0.5767, 0.3345], ["O", 0.3386, 0.7007, 0.3601], ["Al", 0.9607, 0.1794, 0.7921], ["Al", 0.7624, 0.8677, 0.3912], ["O", 0.0509, 0.696, 0.7235], ["O", 0.771, 0.5974, 0.652], ["O", 0.9012, 0.6131, 0.5591], ["Al", 0.4506, 0.3949, 0.7245], ["O", 0.5413, 0.9267, 0.6916], ["O", 0.0371, 0.7537, 0.3299], ["Al", 0.081, 0.4926, 0.8618], ["Al", 0.8483, 0.5272, 0.6153], ["O", 0.0416, 0.8357, 0.8506], ["Al", 0.0264, 0.8333, 0.2756], ["O", 0.1509, 0.3738, 0.6457], ["Al", 0.5157, 0.1954, 0.2558], ["O", 0.0598, 0.5615, 0.3889], ["O", 0.8528, 0.7841, 0.7309], ["O", 0.6745, 0.2446, 0.2316], ["O", 0.8106, 0.1861, 0.3052], ["O", 0.0814, 0.4877, 0.7276], ["O", 0.9521, 0.2199, 0.4653], ["Al", 0.1554, 0.3916, 0.7108], ["Ca", 0.1349, 0.3186, 0.5207], ["O", 0.0162, 0.1589, 0.5857], ["Al", 0.1389, 0.4554, 0.2726], ["O", 0.4638, 0.3523, 0.6627], ["O", 0.6504, 0.5145, 0.2953], ["Al", 0.1819, 0.1501, 0.7287], ["Al", 0.4199, 0.173, 0.8009], ["Al", 0.2121, 0.2963, 0.3527], ["Ca", 0.4512, 0.9576, 0.543], ["Ca", 0.8402, 0.3163, 0.4323], ["O", 0.169, 0.4227, 0.3354], ["O", 0.219, 0.5092, 0.8921], ["O", 0.7919, 0.9702, 0.3396], ["Al", 0.7014, 0.4328, 0.7841], ["Al", 0.7818, 0.6193, 0.4051], ["Al", 0.8849, 0.7163, 0.5144], ["Ca", 0.7472, 0.9399, 0.705], ["Al", 0.3031, 0.3474, 0.6312], ["O", 0.1909, 0.1733, 0.6638], ["O", 0.8479, 0.7706, 0.2606], ["O", 0.4149, 0.1341, 0.6124], ["Al", 0.7549, 0.2689, 0.5551], ["O", 0.5875, 0.7948, 0.3974], ["Al", 0.5444, 0.2749, 0.4848], ["Al", 0.9812, 0.2766, 0.6177], ["Ca", 0.8368, 0.0415, 0.5281], ["O", 0.8697, 0.2356, 0.6663], ["O", 0.6728, 0.0924, 0.5471], ["Al", 0.5091, 0.1433, 0.375], ["Al", 0.4812, 0.3951, 0.4176], ["O", 0.1757, 0.0332, 0.578], ["O", 0.467, 0.6358, 0.5098], ["Ca", 0.4749, 0.8975, 0.4194], ["Al", 0.9735, 0.5429, 0.7613], ["O", 0.0811, 0.5978, 0.8152], ["O", 0.4447, 0.0471, 0.7794], ["O", 0.6477, 0.1154, 0.3911], ["Al", 0.7167, 0.6434, 0.7055], ["O", 0.7063, 0.3491, 0.6062], ["O", 0.9937, 0.0721, 0.8268], ["O", 0.3583, 0.0461, 0.2693], ["O", 0.2365, 0.5601, 0.5435], ["O", 0.9289, 0.3313, 0.5649], ["Al", 0.3377, 0.1735, 0.5614], ["Ca", 0.7508, 0.753, 0.603], ["Al", 0.5557, 0.2657, 0.6449], ["O", 0.8142, 0.1415, 0.7594], ["Al", 0.7094, 0.6845, 0.3044], ["Al", 0.2055, 0.5473, 0.3827], ["O", 0.5691, 0.2483, 0.3208], ["O", 0.8017, 0.4949, 0.3735], ["Al", 0.0021, 0.1111, 0.4375], ["O", 0.3474, 0.2407, 0.7557], ["Al", 0.779, 0.2409, 0.716], ["O", 0.3253, 0.7811, 0.4777], ["O", 0.8633, 0.4507, 0.2908], ["Al", 0.3986, 0.6303, 0.5721], ["O", 0.2406, 0.5004, 0.4401], ["O", 0.3599, 0.9878, 0.3826], ["O", 0.266, 0.0925, 0.8412], ["O", 0.1169, 0.7816, 0.2366], ["O", 0.0962, 0.8315, 0.5055], ["Al", 0.8337, 0.2994, 0.259], ["Al", 0.2525, 0.9723, 0.6318], ["O", 0.9114, 0.8784, 0.5417], ["O", 0.3025, 0.6773, 0.6761], ["Al", 0.4804, 0.027, 0.7199], ["O", 0.6008, 0.699, 0.6891], ["Al", 0.5061, 0.7618, 0.3386], ["O", 0.8524, 0.574, 0.8051], ["O", 0.4191, 0.2691, 0.2349], ["O", 0.2925, 0.5159, 0.2409], ["O", 0.5587, 0.6829, 0.2971], ["O", 0.8991, 0.6845, 0.4507], ["Ca", 0.4316, 0.4471, 0.2774], ["Al", 0.0426, 0.0406, 0.6247], ["Al", 0.0821, 0.9861, 0.8213], ["Al", 0.4001, 0.8447, 0.6483], ["O", 0.7062, 0.6459, 0.5274], ["O", 0.7915, 0.7419, 0.3622], ["O", 0.8714, 0.9483, 0.6425], ["O", 0.0916, 0.003, 0.264], ["O", 0.3429, 0.469, 0.7158], ["Ca", 0.9738, 0.1185, 0.2951], ["Al", 0.5692, 0.5679, 0.4913], ["Al", 0.264, 0.1339, 0.2624], ["O", 0.5283, 0.2688, 0.4182], ["O", 0.5316, 0.9208, 0.318], ["Al", 0.125, 0.6217, 0.6832], ["O", 0.8134, 0.3943, 0.7468], ["O", 0.0071, 0.3174, 0.841], ["O", 0.0733, 0.1622, 0.3787], ["O", 0.4761, 0.7916, 0.5986], ["O", 0.1225, 0.5995, 0.2876], ["Al", 0.4277, 0.6215, 0.6768], ["O", 0.2843, 0.8527, 0.6003], ["H", 0.8293, 0.7776, 0.2259], ["H", 0.1124, 0.6494, 0.2593], ["H", 0.2928, 0.5319, 0.2058], ["H", 0.161, 0.8339, 0.2075], ["H", 0.2773, 0.5863, 0.9118], ["H", 0.0397, 0.2765, 0.865], ["H", 0.9679, 0.5604, 0.9312], ["H", 0.275, 0.0373, 0.8664]]}, "structure_after_r2scan": {"lattice_angstrom": [[11.424, 0.0, 0.0], [-5.712, 9.894, 0.0], [0.0, 0.0, 26.925]], "sites_fractional": [["W", 0.1354, 0.6502, 0.0703], ["Se", 0.8023, 0.3172, 0.0078], ["Se", 0.8032, 0.3172, 0.1318], ["W", 0.3025, 0.9841, 0.07], ["Se", 0.968, 0.651, 0.0091], ["Se", 0.9669, 0.6487, 0.132], ["W", 0.1359, 0.1512, 0.0701], ["Se", 0.802, 0.8172, 0.0086], ["Se", 0.8021, 0.8173, 0.1325], ["W", 0.3013, 0.4836, 0.0701], ["Se", 0.9688, 0.1503, 0.0081], ["Se", 0.9692, 0.1512, 0.1324], ["W", 0.4699, 0.8182, 0.0701], ["Se", 0.135, 0.484, 0.0082], ["Se", 0.1347, 0.4837, 0.1323], ["W", 0.468, 0.317, 0.0704], ["Se", 0.1355, 0.9842, 0.0081], ["Se", 0.1369, 0.9853, 0.1322], ["W", 0.6357, 0.6496, 0.0705], ["Se", 0.3019, 0.3174, 0.0079], ["Se", 0.3017, 0.3178, 0.1324], ["W", 0.802, 0.9842, 0.0704], ["Se", 0.4693, 0.6506, 0.0084], ["Se", 0.4687, 0.6506, 0.132], ["W", 0.636, 0.1506, 0.0701], ["Se", 0.3023, 0.8169, 0.0081], ["Se", 0.3029, 0.8172, 0.132], ["W", 0.8005, 0.4825, 0.0702], ["Se", 0.4689, 0.1509, 0.0081], ["Se", 0.4695, 0.1503, 0.1319], ["W", 0.9691, 0.8182, 0.0705], ["Se", 0.6344, 0.4832, 0.0082], ["Se", 0.6346, 0.4823, 0.1329], ["W", 0.9692, 0.3175, 0.07], ["Se", 0.6361, 0.9841, 0.008], ["Se", 0.6358, 0.9849, 0.1326], ["O", 0.1132, 0.1079, 0.4841], ["O", 0.7152, 0.321, 0.4976], ["O", 0.0214, 0.5678, 0.6338], ["O", 0.3421, 0.9491, 0.6839], ["O", 0.3776, 0.3806, 0.3711], ["Al", 0.6903, 0.0476, 0.337], ["O", 0.1061, 0.2449, 0.747], ["Al", 0.9949, 0.6695, 0.8459], ["O", 0.4787, 0.388, 0.4857], ["O", 0.6283, 0.4996, 0.744], ["Ca", 0.3004, 0.8556, 0.3105], ["Al", 0.0847, 0.9716, 0.5219], ["Al", 0.0266, 0.8373, 0.7148], ["O", 0.9942, 0.5579, 0.8963], ["O", 0.9955, 0.3295, 0.2421], ["O", 0.0927, 0.9131, 0.6566], ["Al", 0.3175, 0.6236, 0.4843], ["O", 0.6171, 0.563, 0.4266], ["Al", 0.7075, 0.4145, 0.319], ["O", 0.4222, 0.1345, 0.5139], ["O", 0.6126, 0.1983, 0.6957], ["O", 0.2215, 0.247, 0.2921], ["Ca", 0.1304, 0.7927, 0.4281], ["O", 0.3149, 0.3075, 0.5692], ["O", 0.1168, 0.9877, 0.7544], ["O", 0.5778, 0.3158, 0.8177], ["O", 0.8544, 0.9512, 0.4426], ["O", 0.4146, 0.5358, 0.62], ["Ca", 0.1247, 0.677, 0.558], ["Al", 0.9804, 0.5746, 0.3344], ["O", 0.3356, 0.6991, 0.3602], ["Al", 0.9691, 0.181, 0.7921], ["Al", 0.761, 0.8671, 0.3915], ["O", 0.0582, 0.6974, 0.7235], ["O", 0.7799, 0.6015, 0.6515], ["O", 0.9067, 0.6114, 0.5576], ["Al", 0.4594, 0.3967, 0.7241], ["O", 0.5498, 0.9286, 0.6917], ["O", 0.0343, 0.7512, 0.3298], ["Al", 0.092, 0.4947, 0.8616], ["Al", 0.8556, 0.5301, 0.6147], ["O", 0.0497, 0.8365, 0.8507], ["Al", 0.023, 0.8317, 0.2757], ["O", 0.1579, 0.3758, 0.6454], ["Al", 0.5135, 0.1934, 0.2555], ["O", 0.0575, 0.5576, 0.3888], ["O", 0.8605, 0.786, 0.7313], ["O", 0.6719, 0.2409, 0.2311], ["O", 0.8081, 0.184, 0.3049], ["O", 0.0894, 0.4897, 0.7273], ["O", 0.954, 0.22, 0.4651], ["Al", 0.1623, 0.3926, 0.7105], ["Ca", 0.139, 0.3191, 0.5202], ["O", 0.0222, 0.1596, 0.586], ["Al", 0.1373, 0.4526, 0.2723], ["O", 0.4724, 0.355, 0.6623], ["O", 0.6496, 0.5142, 0.295], ["Al", 0.1902, 0.1516, 0.7286], ["Al", 0.4284, 0.1749, 0.8004], ["Al", 0.2115, 0.2945, 0.3529], ["Ca", 0.4574, 0.9587, 0.543], ["Ca", 0.8432, 0.3165, 0.4316], ["O", 0.1662, 0.4196, 0.3356], ["O", 0.2293, 0.5096, 0.8918], ["O", 0.7904, 0.9699, 0.3401], ["Al", 0.71, 0.4347, 0.7842], ["Al", 0.7829, 0.6203, 0.405], ["Al", 0.8894, 0.7177, 0.5146], ["Ca", 0.7545, 0.9413, 0.7057], ["Al", 0.3096, 0.3493, 0.631], ["O", 0.1985, 0.1755, 0.6638], ["O", 0.8449, 0.771, 0.261], ["O", 0.422, 0.1363, 0.6123], ["Al", 0.7613, 0.2708, 0.5549], ["O", 0.5858, 0.7947, 0.3971], ["Al", 0.5488, 0.2755, 0.4846], ["Al", 0.9886, 0.2787, 0.6175], ["Ca", 0.8427, 0.0453, 0.5291], ["O", 0.8776, 0.2385, 0.6661], ["O", 0.6782, 0.0941, 0.5481], ["Al", 0.5073, 0.1431, 0.3748], ["Al", 0.4818, 0.3953, 0.418], ["O", 0.182, 0.0344, 0.578], ["O", 0.4705, 0.6358, 0.5095], ["Ca", 0.4719, 0.8965, 0.4187], ["Al", 0.9819, 0.5445, 0.7614], ["O", 0.0902, 0.5992, 0.8151], ["O", 0.4543, 0.049, 0.7795], ["O", 0.645, 0.1138, 0.3908], ["Al", 0.7253, 0.6457, 0.7054], ["O", 0.7132, 0.3518, 0.6057], ["O", 0.0015, 0.0723, 0.8261], ["O", 0.3561, 0.0441, 0.2692], ["O", 0.2414, 0.5612, 0.5438], ["O", 0.9353, 0.3313, 0.5644], ["Al", 0.3438, 0.1749, 0.5615], ["Ca", 0.7517, 0.7553, 0.6033], ["Al", 0.5633, 0.2679, 0.6446], ["O", 0.8223, 0.144, 0.7596], ["Al", 0.7063, 0.6837, 0.3045], ["Al", 0.2039, 0.5449, 0.3829], ["O", 0.5669, 0.2478, 0.3205], ["O", 0.8009, 0.4949, 0.3735], ["Al", 0.0022, 0.1097, 0.4376], ["O", 0.3562, 0.242, 0.755], ["Al", 0.7875, 0.2432, 0.7159], ["O", 0.3266, 0.7799, 0.4778], ["O", 0.8611, 0.4484, 0.2909], ["Al", 0.4035, 0.6317, 0.5721], ["O", 0.2413, 0.4992, 0.4401], ["O", 0.3577, 0.9875, 0.3822], ["O", 0.2743, 0.0942, 0.8405], ["O", 0.1112, 0.7785, 0.2359], ["O", 0.0998, 0.8331, 0.5053], ["Al", 0.8317, 0.2975, 0.2588], ["Al", 0.26, 0.9742, 0.632], ["O", 0.9168, 0.8799, 0.5427], ["O", 0.3105, 0.6796, 0.676], ["Al", 0.4895, 0.0293, 0.7199], ["O", 0.6083, 0.6999, 0.6888], ["Al", 0.503, 0.76, 0.3387], ["O", 0.8607, 0.5747, 0.8059], ["O", 0.416, 0.266, 0.2343], ["O", 0.2904, 0.5099, 0.2402], ["O", 0.5551, 0.6814, 0.2966], ["O", 0.9009, 0.6869, 0.4503], ["Ca", 0.4307, 0.4439, 0.2772], ["Al", 0.0492, 0.0415, 0.6249], ["Al", 0.0905, 0.9866, 0.8211], ["Al", 0.4083, 0.8473, 0.6482], ["O", 0.7109, 0.6477, 0.5279], ["O", 0.7891, 0.741, 0.3621], ["O", 0.8786, 0.9494, 0.6434], ["O", 0.0897, 0.0017, 0.2641], ["O", 0.3503, 0.4697, 0.7156], ["Ca", 0.9719, 0.1166, 0.2957], ["Al", 0.574, 0.569, 0.4917], ["Al", 0.2618, 0.132, 0.2625], ["O", 0.5293, 0.269, 0.4181], ["O", 0.529, 0.919, 0.3178], ["Al", 0.1325, 0.6237, 0.6829], ["O", 0.8218, 0.3961, 0.747], ["O", 0.0166, 0.3189, 0.8411], ["O", 0.0733, 0.1592, 0.3787], ["O", 0.4835, 0.7937, 0.5982], ["O", 0.1222, 0.5978, 0.287], ["Al", 0.4349, 0.6228, 0.6768], ["O", 0.2916, 0.8545, 0.6004], ["H", 0.8257, 0.7793, 0.2266], ["H", 0.1098, 0.6462, 0.2587], ["H", 0.331, 0.5935, 0.2221], ["H", 0.1578, 0.8341, 0.2078], ["H", 0.2997, 0.59, 0.9068], ["H", 0.0501, 0.2782, 0.8649], ["H", 0.975, 0.5574, 0.9312], ["H", 0.2843, 0.0428, 0.8669]]}, "definitions": "The barrier for holes is the channel's valence edge less the insulator's, and that for electrons is the insulator's conduction edge less the channel's. By our own rule, the glass's valence edge passes over one filled level for every 20 anions, which in oxides usually puts it 0.2 to 0.7 eV under the highest, and with nitrogen can put it further. Its conduction edge passes over up to as many empty levels that are spread over fewer than ten atoms.", "run_times": ["r²SCAN and HSE06 on the channel in our DFT code, 2 runs (3 to 12 atoms): 24 to 45 s each on 16 vCPUs (AMD EPYC, Intel Xeon).", "melt, quench and vibrations of the glass with PET-MAD, 6 runs (120 atoms): 2,624 to 3,227 s each on 4 vCPUs (AMD EPYC).", "r²SCAN relaxation of the glass in our DFT code, 6 runs (120 atoms): 98 to 275 s each on 16 vCPUs (AMD EPYC).", "levels of the glass in our DFT code, once with HSE06 and twice with dielectric-dependent PBE0, 6 runs (120 atoms): 168 to 495 s each on 16 vCPUs (AMD EPYC, Intel Xeon).", "melt and quench of the film with PET-MAD, 16 runs (156 atoms): 1,001 to 3,223 s each on 4 vCPUs (AMD EPYC, Intel Xeon).", "relaxation of the sheet on the film with PET-MAD and D3, 16 runs (192 atoms): 408 to 915 s each on 4 vCPUs (AMD EPYC, Intel Xeon).", "r²SCAN+rVV10 relaxation of the stack in our DFT code, 16 runs (192 atoms): 63 to 142 s each on 16 vCPUs (AMD EPYC, Intel Xeon)."]}